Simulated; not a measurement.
{"formula": "La21Co8Sn7C12", "space_group": "Fm-3m", "property": "relaxed structure and formation energy", "method": {"name": "r²SCAN", "program": "dft", "known_error": "On magnetic metals in our tests, it missed measured formation enthalpies by 0.08 eV per atom and volumes by 2% on average. Its competing phases and elements may have used any of our builds. Put on one zero, their energies agreed within 0.13 meV per atom in nine of ten, but about one magnetic run in fifty ended in another state."}, "notes": ["A learned potential took the relaxation's first steps, and DFT finished it. No distortion of lower symmetry was looked for, except any that an order of spins or orbitals brings, so the crystal may be unstable against one.", "The values with spin–orbit coupling rest on a further run, with no atom moved and the spins started along c. All the others leave it out.", "The hull is built from a list of measured and predicted phases of these elements, in the same method. Most of those were relaxed by a learned potential and then loosely by DFT, which in a few left the potential's cell as it was.", "In our tests the cohesive energies of 22 transition metals missed by 0.4 eV per atom on average, and a compound carries its elements' errors in proportion.", "The states at the Fermi level are averaged over about 0.1 eV.", "A label such as La1 counts that element's sites, in the structure's order.", "Our list of phases has no other structure of this formula, so none was compared.", "r²SCAN puts the magnetic metals Cr, Fe and Co too low in energy beside many of their compounds, so one that has been made can seem unstable, most of all where that element is among its competing phases. In our tests, the formation energies of CoSb, Co₂P, Zr₂Co, HfCo₂, FeGe, FeSi and Cr₃Si lay about 0.1 to 0.2 eV per atom above measured ones, but those of Pt's alloys with Cr or Fe (CrPt₃, FePt, FePt₃ and Fe₃Pt) lay about as far below. r²SCAN puts grey tin, the reference for Sn, about 0.1 eV per atom too far below white tin, the metal (against the real difference in Mehl et al., arXiv:2010.07168). So a metal's formation energy can be about 0.1 eV too high for each Sn atom, as our fit to measured intermetallics also finds, with a wide scatter. That changes its energy above the hull only where elemental Sn is a competing phase."], "caution": "Some of these results are doubtful; see the notes after them.", "values": {"formation_energy_eV_per_atom": -0.515, "energy_above_hull_meV_per_atom": 0, "cohesive_energy_eV_per_atom": 5.4, "band_gap_eV": 0.0, "states_at_fermi_level_per_eV_per_atom": 0.51, "unenhanced_sommerfeld_coefficient_mJ_per_K2_per_mol_of_atoms": 1.2, "density_g_per_cm3": 6.5, "volume_Å3_per_atom": 23.23, "magnetic_order": "ferromagnetic", "kind_of_order_is_decided_in_this_method": true, "net_moment_μB_per_formula_unit": 4.06, "formation_energy_with_spin_orbit_eV_per_atom": -0.518, "band_gap_with_spin_orbit_eV": 0.0, "states_at_fermi_level_with_spin_orbit_per_eV_per_atom": 0.52, "dimensions_of_bonding": 3, "is_polar": false, "nearest_neighbours_Å": {"Co–C": 1.86, "La–C": 2.65, "La–Sn": 3.37}, "neighbours": {"La1": "6 Sn at 3.46 Å and 8 La at 3.85 Å", "La2": "3 C at 2.70 Å, 3 Co at 3.14 Å, 3 Sn at 3.37 Å and 7 La (1 at 3.85 and 6 at 3.95 Å)", "La3": "2 C at 2.65 Å (90° apart), 2 Co at 3.22 Å, 3 Sn (2 at 3.42 and 1 at 3.94 Å) and 9 La (1 at 3.75, 4 at 3.94 and 4 at 3.95 Å)", "Co": "3 C at 1.86 Å, 3 Co at 2.66 Å and 6 La (3 at 3.14 and 3 at 3.22 Å)", "Sn1": "12 La at 3.94 Å [cuboctahedron]", "Sn2": "9 La (4 at 3.37, 4 at 3.42 and 1 at 3.46 Å)", "C": "2 Co at 1.86 Å (91° apart) and 4 La (2 at 2.65 and 2 at 2.70 Å) [CCo₂La₄ octahedron, angles 85 to 95°]"}, "lowest_mixture_of_other_formulas": [{"formula": "La3SnC", "space_group": "Pm-3m", "share_of_atoms": 0.506, "formation_energy_eV_per_atom": -0.616, "structure_is_from": "the Materials Project"}, {"formula": "LaCoC2", "space_group": "Cc", "share_of_atoms": 0.298, "formation_energy_eV_per_atom": -0.307, "structure_is_from": "the Materials Project"}, {"formula": "La4Sn3", "space_group": "I-43d", "share_of_atoms": 0.104, "formation_energy_eV_per_atom": -0.931, "structure_is_by_analogy": true}, {"formula": "Co", "share_of_atoms": 0.092}], "energy_above_that_mixture_meV_per_atom": -15}, "structure": {"cell": {"a": 16.461}, "sites": [["La", "4a", 0, 0, 0], ["La", "32f", 0.1349, 0.1349, 0.1349], ["La", "48i", 0.5, 0.1694, 0.1694], ["Co", "32f", 0.3071, 0.3071, 0.3071], ["Sn", "4b", 0.5, 0.5, 0.5], ["Sn", "24e", 0.2099, 0, 0], ["C", "48g", 0.1137, 0.25, 0.25]], "relaxed_in": "r²SCAN", "before_relaxation": {"source": "a guess, made by putting other elements into another crystal's structure, and relaxing or resizing it with learned potentials", "space_group": "Fm-3m", "cell": {"a": 16.481}, "sites": [["La", "4a", 0, 0, 0], ["La", "32f", 0.137, 0.137, 0.137], ["La", "48i", 0.5, 0.1706, 0.1706], ["Co", "32f", 0.3065, 0.3065, 0.3065], ["Sn", "4b", 0.5, 0.5, 0.5], ["Sn", "24e", 0.209, 0, 0], ["C", "48g", 0.1109, 0.25, 0.25]]}}, "notes_on_the_results": {"notes": ["Through its 3 C, La2 shares edges with 3 Co, and corners with 9 La (La–C–La 95 to 165°). Through its 2 C, La3 shares an edge with 1 La, and corners with 4 La (La–C–La 95°) and 4 Co. Through its 3 C, Co shares edges with 3 La, and corners with 6 La and 3 Co (Co–C–Co 91°). That count leaves out Sn.", "The formation energy is relative to double hcp La, ferromagnetic fcc Co (lower in r²SCAN than its usual form), grey Sn and graphite.", "The relaxed crystal is itself among the listed phases, one built by analogy with a form of La₂₁Fe₈Sn₇C₁₂.", "DFT often gives a metal weak moments that the real one lacks, so this one's may not be real."]}, "run_times": {"relaxation_and_ground_state": ["The learned potential PET-OMat, first guess at the structure, which DFT may not use (48 atoms): 17 s on 4 vCPUs (Intel Xeon).", "r²SCAN single point, 2 runs (48 atoms): 28 s (3×3×3 k-mesh, light settings) and 78 s (2×2×2 k-mesh, spin-polarised) on 4 vCPUs (Intel Xeon).", "r²SCAN single point, 21 runs (spin-polarised, light settings): from 28 s to 5.7 min (both of those: 48 atoms, 3×3×3 k-mesh) on 16 vCPUs (Intel Xeon), summing to 49 min.", "r²SCAN relaxation, 4 runs (spin-polarised): from 1.9 min (48 atoms, 108 k-points, 2 steps) to 5.8 min (96 atoms, 54 k-points, 4 steps) on 16 vCPUs (Intel Xeon), summing to 13 min.", "r²SCAN single point with band energies (48 atoms, 108 k-points, bands at 20 k-points, spin-polarised): 2.4 min on 16 vCPUs (Intel Xeon).", "r²SCAN single point with density of states (48 atoms, 16 k-points, 128-point k-mesh for the density of states, spin-polarised): 55 s on 16 vCPUs (Intel Xeon).", "r²SCAN+SOC single point with density of states (48 atoms, 16 k-points, 128-point k-mesh for the density of states): 6.6 min on 16 vCPUs (Intel Xeon).", "Together these used 19 vCPU-hours."]}}